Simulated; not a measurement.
{"formula": "BaYSe2", "space_group": "R-3m", "property": "plasma frequency and Fermi velocity", "method": {"name": "r²SCAN+rVV10", "program": "The DFT code and BoltzTraP2 26.3.1", "known_error": "In our tests on 28 metals, its plasma frequencies missed the measured ones by 13% in the median and were mostly too high, most of all in the magnets Fe and FeSn, at 1.7 and 2.6 times the measured."}, "notes": ["BoltzTraP2 interpolated the bands from 512 irreducible k-points. The sums over the Fermi surface are at 300 K, without spin–orbit coupling. The plasma frequency is Drude's, unscreened. All electrons are taken to have one mean free path λ, which isn't calculated. Correlations that make electrons heavier are left out."], "structure": {"cell": {"a": 4.249, "c": 21.99}, "sites": [["Ba", "3a", 0, 0, 0], ["Y", "3b", 0, 0, 0.5], ["Se", "6c", 0, 0, 0.2378]], "relaxed_in": "r²SCAN+rVV10", "starting_structure": "a calculated one from the Alexandria database"}, "values": {"plasma_frequency_eV": 4.21, "rms_fermi_velocity_1e5_m_per_s": 7.06, "resistivity_times_mean_free_path_1e-16_ohm_m2": 20.3, "lowest_plasma_frequency_eV": 4.11, "highest_plasma_frequency_eV": 4.26, "resistivity_times_mean_free_path_along_best_axis_1e-16_ohm_m2": 19.8, "resistivity_times_mean_free_path_along_worst_axis_1e-16_ohm_m2": 21.3}, "ground_state": {"method": "r²SCAN+rVV10", "program": "dft", "energy_above_hull_meV_per_atom": 6, "magnetic_order": "none"}, "notes_on_the_results": {"notes": ["The plasma frequency is 4.26 eV in the ab plane and 4.11 along c, with a root mean square of 4.21. On their own k-mesh, these sums have 0.39 states per eV and atom at the Fermi level.", "The resistivity times λ is 19.8 × 10⁻¹⁶ Ω m² in the ab plane and 21.3 along c, with a harmonic mean of 20.3."]}, "run_times": {"this_property": ["r²SCAN+rVV10 single point with band energies, 2 runs (4 atoms, 400 k-points): 10 s (bands at 88 k-points) and 10 s (bands at 213 k-points) on 4 vCPUs (AMD EPYC).", "r²SCAN+rVV10 single point with band energies, 3 runs (4 atoms, 400 k-points): from 8 s to 8 s (both of those: bands at 320 k-points) on 16 vCPUs (AMD EPYC), summing to 24 s.", "BoltzTraP2, band interpolation and Boltzmann transport, 3 runs (4 atoms, 2 bands): from 4 s (88 irreducible k-points) to 6 s (512 irreducible k-points) on 4 vCPUs (AMD EPYC), summing to 14 s.", "Together these used 8.7 vCPU-minutes."]}}